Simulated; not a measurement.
{"series": "Reduction of Mo(VI) with n × fluoride, at a net charge of −1, to Mo(V), with no proton", "what_changes": "the number of ligands, n", "about": "These values are gathered from the members' own records, and the series may have further members that aren't given here. A pair of members is compared in the methods that have both. The methods disagree on it if two put it in opposite orders, each by more than any stated margin, and it's otherwise too close to tell if one is within that margin. Signs are counted likewise. A percentage is null where the mean size is within the margin. Agreement between methods doesn't show that they're right.", "quantities": [{"quantity": "standard potential against the hydrogen electrode, in V, with 12 outer waters", "methods_and_checks": ["Single points in def2-TZVPD and SMD water, with any CCSD(T) in a local approximation (DLPNO) and near its basis limit, on B3LYP-D4's structures and vibrations of the lowest forms that a learned potential proposed, at 25 °C. Any CCSD(T) has ωB97M-V's outer waters. All methods share their arrangements, which scatter by about 6 kJ/mol a solute, so small differences between members may be chance. Against 76 potentials that were measured, or follow from measured constants, ωB97M-V's values with 12 outer waters were 0.20 V off on average (34% of their mean size), with a mean error of +0.12. The other methods' average misses were: PBE0-D3(BJ) 0.19, r²SCAN-D4 0.31, CCSD(T) 0.08 (on 12). Between like-charged cases that differ only in the ion or the ligand, the 104 changes were off by 35% of their measured mean size, and 96% of the 83 of 0.2 V or more had the right sign. Within one oxidation state, the 46 changes were off by 14% of their measured mean size, and 100% of the 35 of 0.2 V or more had the right sign. The check of ωB97M-V, whose marks were 0.3 V, 50% and 85%, was passed."], "members": [{"member": "n = 1", "note": "[MoO₃F(H₂O)₂]⁻ + e⁻ ⇌ [MoOF(OH)₄]²⁻.", "ωB97M-V": -0.32, "PBE0-D3(BJ)": -0.42, "r²SCAN-D4": -0.74}, {"member": "n = 2", "note": "[MoO₂F₂(OH)(H₂O)]⁻ + e⁻ ⇌ [MoOF₂(OH)₃]²⁻.", "ωB97M-V": 0.03, "PBE0-D3(BJ)": -0.04, "r²SCAN-D4": -0.35}, {"member": "n = 3", "note": "[MoO₂F₃(H₂O)]⁻ + e⁻ ⇌ [MoOF₃(OH)₂]²⁻.", "ωB97M-V": -0.06, "PBE0-D3(BJ)": -0.13, "r²SCAN-D4": -0.44}, {"member": "n = 5", "note": "[MoOF₅]⁻ + e⁻ ⇌ [MoOF₅]²⁻.", "ωB97M-V": 1.13, "PBE0-D3(BJ)": 1.01, "r²SCAN-D4": 0.58}], "agreement": {"margin": 0.05, "all methods": {"on_each_member's_sign": {"agree": 3, "disagree": 0, "too_close_to_tell": 1}, "on_each_pair's_order": {"agree": 6, "disagree": 0}}, "PBE0-D3(BJ) against ωB97M-V": {"on_each_member's_sign": {"agree": 3, "disagree": 0, "too_close_to_tell": 1}, "on_each_pair's_order": {"agree": 6, "disagree": 0}, "mean_difference": -0.09, "mean_absolute_difference_as_percent_of_the_mean_size": 23.4, "mean_absolute_difference_in_changes_between_members_as_percent_of_their_mean_size": 4.1}, "r²SCAN-D4 against ωB97M-V": {"on_each_member's_sign": {"agree": 3, "disagree": 0, "too_close_to_tell": 1}, "on_each_pair's_order": {"agree": 6, "disagree": 0}, "mean_difference": -0.432, "mean_absolute_difference_as_percent_of_the_mean_size": 112.3, "mean_absolute_difference_in_changes_between_members_as_percent_of_their_mean_size": 12.4}}}, {"quantity": "standard potential against the hydrogen electrode, in V, with no outer waters", "methods_and_checks": ["Single points in def2-TZVPD and SMD water, with any CCSD(T) in a local approximation (DLPNO) and near its basis limit, on B3LYP-D4's structures and vibrations of the lowest forms that a learned potential proposed, at 25 °C. Each species' form was chosen by ωB97M-V, allowing for outer waters, and so needn't be its lowest without them, or in another method. Against 76 potentials that were measured, or follow from measured constants, ωB97M-V's values with no outer waters were 0.47 V off on average (83% of their mean size), with a mean error of +0.43. The other methods' average misses were: PBE0-D3(BJ) 0.36, r²SCAN-D4 0.27, LC-ωPBE-D3(BJ) 0.44, CCSD(T) 0.29 (on 12). Between like-charged cases that differ only in the ion or the ligand, the 104 changes were off by 29% of their measured mean size, and 99% of the 83 of 0.2 V or more had the right sign. Within one oxidation state, the 46 changes were off by 18% of their measured mean size, and 100% of the 35 of 0.2 V or more had the right sign. The check of ωB97M-V, whose marks were 0.3 V, 50% and 85%, was missed."], "members": [{"member": "n = 1", "note": "[MoO₃F(H₂O)]⁻ + H₂O + e⁻ ⇌ [MoOF(OH)₄]²⁻.", "ωB97M-V": -0.75, "PBE0-D3(BJ)": -1.15, "r²SCAN-D4": -1.35, "LC-ωPBE-D3(BJ)": -0.86}, {"member": "n = 2", "note": "[MoO₂F₂(OH)]⁻ + H₂O + e⁻ ⇌ [MoOF₂(OH)₃]²⁻.", "ωB97M-V": -0.47, "PBE0-D3(BJ)": -0.85, "r²SCAN-D4": -1.06, "LC-ωPBE-D3(BJ)": -0.6}, {"member": "n = 3", "note": "[MoO₂F₃(H₂O)]⁻ + e⁻ ⇌ [MoOF₃(OH)₂]²⁻.", "ωB97M-V": -0.25, "PBE0-D3(BJ)": -0.55, "r²SCAN-D4": -0.85, "LC-ωPBE-D3(BJ)": -0.33}, {"member": "n = 4", "note": "[MoOF₄(OH)]⁻ + e⁻ ⇌ [MoOF₄(OH)]²⁻.", "ωB97M-V": 0.52, "PBE0-D3(BJ)": 0.18, "r²SCAN-D4": -0.21, "LC-ωPBE-D3(BJ)": 0.43}, {"member": "n = 5", "note": "[MoOF₅]⁻ + e⁻ ⇌ [MoOF₅]²⁻.", "ωB97M-V": 0.87, "PBE0-D3(BJ)": 0.52, "r²SCAN-D4": 0.1, "LC-ωPBE-D3(BJ)": 0.76}], "agreement": {"margin": 0.05, "all methods": {"on_each_member's_sign": {"agree": 4, "disagree": 1}, "on_each_pair's_order": {"agree": 10, "disagree": 0}}, "PBE0-D3(BJ) against ωB97M-V": {"on_each_member's_sign": {"agree": 5, "disagree": 0}, "on_each_pair's_order": {"agree": 10, "disagree": 0}, "mean_difference": -0.354, "mean_absolute_difference_as_percent_of_the_mean_size": 61.9, "mean_absolute_difference_in_changes_between_members_as_percent_of_their_mean_size": 5.7}, "r²SCAN-D4 against ωB97M-V": {"on_each_member's_sign": {"agree": 4, "disagree": 1}, "on_each_pair's_order": {"agree": 10, "disagree": 0}, "mean_difference": -0.658, "mean_absolute_difference_as_percent_of_the_mean_size": 115.0, "mean_absolute_difference_in_changes_between_members_as_percent_of_their_mean_size": 11.6}, "LC-ωPBE-D3(BJ) against ωB97M-V": {"on_each_member's_sign": {"agree": 5, "disagree": 0}, "on_each_pair's_order": {"agree": 10, "disagree": 0}, "mean_difference": -0.104, "mean_absolute_difference_as_percent_of_the_mean_size": 18.2, "mean_absolute_difference_in_changes_between_members_as_percent_of_their_mean_size": 2.8}}}]}